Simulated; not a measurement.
{"formula": "Cu2CdSiSe4", "space_group": "Pmn2_1", "property": "relaxed structure and formation energy", "method": {"name": "r²SCAN", "program": "dft", "known_error": "On compounds other than oxides and halides in our tests, it missed measured formation enthalpies by 0.06 eV per atom and volumes by 1.6% on average. Its competing phases and elements may have used any of our builds. Put on one zero, their energies agreed within 0.13 meV per atom in nine of ten, but about one magnetic run in fifty ended in another state."}, "notes": ["A learned potential took the relaxation's first steps, and DFT finished it. No distortion of lower symmetry was looked for, except any that an order of spins or orbitals brings, so the crystal may be unstable against one.", "The hull is built from a list of measured and predicted phases of these elements, in the same method. Most of those were relaxed by a learned potential and then loosely by DFT, which in a few left the potential's cell as it was.", "In our tests the cohesive energies of 22 transition metals missed by 0.4 eV per atom on average, and a compound carries its elements' errors in proportion.", "A label such as Se1 counts that element's sites, in the structure's order.", "The formation energy is relative to fcc Cu, hcp Cd, diamond Si and trigonal Se.", "Our list of phases has no other structure of this formula, so none was compared.", "r²SCAN puts Cu's and Ag's filled d levels too high, so such a compound's gap is typically 0.6 to 1.1 eV too narrow, and can close."], "values": {"formation_energy_eV_per_atom": -0.475, "energy_above_hull_meV_per_atom": 0, "cohesive_energy_eV_per_atom": 3.43, "band_gap_eV": 0.8, "gap_is_direct": true, "least_direct_gap_eV": 0.8, "density_g_per_cm3": 5.4, "volume_Å3_per_atom": 22.41, "magnetic_order": "none", "dimensions_of_bonding": 3, "is_polar": true, "nearest_neighbours_Å": {"Si–Se": 2.3, "Cu–Se": 2.41, "Cd–Se": 2.64}, "neighbours": {"Cu": "4 Se (2 at 2.41, 1 at 2.42 and 1 at 2.44 Å) [CuSe₄ tetrahedron, angles 102 to 114°]", "Cd": "4 Se (1 at 2.64, 1 at 2.66 and 2 at 2.68 Å) [CdSe₄ tetrahedron]", "Si": "4 Se (3 at 2.30 and 1 at 2.31 Å) [SiSe₄ tetrahedron, angles 105 to 112°]", "Se1": "1 Si at 2.31 Å, 2 Cu at 2.41 Å and 1 Cd at 2.64 Å", "Se2": "1 Si at 2.30 Å, 2 Cu at 2.42 Å and 1 Cd at 2.66 Å", "Se3": "1 Si at 2.30 Å, 2 Cu at 2.41 and 2.44 Å and 1 Cd at 2.68 Å"}, "shortest_distances_of_other_pairs_Å": {"Cu–Cd": 3.82, "Cu–Si": 3.93, "Cd–Si": 3.97, "Cu–Cu": 3.97}, "lowest_mixture_of_other_formulas": [{"formula": "Cu3SiSe4", "space_group": "I-42m", "share_of_atoms": 0.571, "formation_energy_eV_per_atom": -0.36, "structure_is_from": "OQMD"}, {"formula": "Cd4SiSe6", "space_group": "Cc", "share_of_atoms": 0.344, "formation_energy_eV_per_atom": -0.703, "structure_is_from": "the Materials Project"}, {"formula": "Cu4Si", "space_group": "P2_13", "share_of_atoms": 0.045, "formation_energy_eV_per_atom": -0.081, "structure_is_from": "our own calculations"}, {"formula": "SiSe2", "space_group": "P2_1/c", "share_of_atoms": 0.04, "formation_energy_eV_per_atom": -0.526, "structure_is_by_analogy": true}], "energy_above_that_mixture_meV_per_atom": -2}, "structure": {"cell": {"a": 8.016, "b": 6.809, "c": 6.569}, "sites": [["Cu", "4b", 0.2521, 0.1755, 0], ["Cd", "2a", 0, 0.6514, 0.0052], ["Si", "2a", 0, 0.3218, 0.5073], ["Se", "2a", 0, 0.2924, 0.1576], ["Se", "2a", 0, 0.6474, 0.6003], ["Se", "4b", 0.2277, 0.1572, 0.635]], "relaxed_in": "r²SCAN", "before_relaxation": {"source": "a calculated one from the Materials Project", "space_group": "Pmn2_1", "cell": {"a": 8.102, "b": 6.855, "c": 6.63}, "sites": [["Cu", "4b", 0.249, 0.1757, 0], ["Cd", "2a", 0, 0.6519, 0.0021], ["Si", "2a", 0, 0.3228, 0.5097], ["Se", "2a", 0, 0.2946, 0.16], ["Se", "2a", 0, 0.6495, 0.5984], ["Se", "4b", 0.2278, 0.1568, 0.6355]]}}, "notes_on_the_results": {"notes": ["Through its 4 Se, Cu shares corners with 4 Cu (Cu–Se–Cu 111 to 114°), 4 Cd and 4 Si. Through its 4 Se, Cd shares corners with 8 Cu and 4 Si. Through its 4 Se, Si shares corners with 8 Cu and 4 Cd.", "The SiSe₂ in the mixture lies 9 meV per atom below a measured form, which is in space group Ibam (COD 2107125).", "The relaxed crystal is itself among the listed phases, one from the Materials Project, and the Materials Project or the COD lists a sample in its space group.", "No moments survive from a start with parallel spins.", "The band gap is direct, at Γ."]}, "run_times": {"relaxation_and_ground_state": ["r²SCAN single point, 3 runs (16 atoms): from 34 s (120 k-points) to 53 s (128 k-points) on 4 vCPUs (AMD EPYC), summing to 2.1 min.", "r²SCAN relaxation (16 atoms, 54 k-points, 5 steps): 16 s on 16 vCPUs (AMD EPYC).", "r²SCAN single point with band energies (16 atoms, 72 k-points, bands at 93 k-points): 30 s on 16 vCPUs (AMD EPYC).", "r²SCAN single point with band energies (16 atoms, 72 k-points, bands at 4 k-points): 37 s on 4 vCPUs (AMD EPYC).", "Together these used 23 vCPU-minutes."]}}